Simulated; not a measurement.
{"formula": "VO(SO4)", "space_group": "P4/n", "property": "electric field gradients and quadrupole couplings", "method": {"name": "r²SCAN+U+rVV10 (U = 1 eV on V)", "program": "dft", "known_error": "In our tests on 74 crystals, none a known magnet or with a U, 83 quadrupole couplings lay typically 10% from the measured ones, but small ones can be far off, and in four salts with nearly degenerate d orbitals Fe's Mössbauer splittings were mostly 1.6 to 3 times too large."}, "notes": ["The gradients are for atoms at rest. Vzz is the tensor's principal value of largest size. A coupling is the size of eQVzz/h, for the isotope's tabulated quadrupole moment Q (Stone, IAEA, INDC(NDS)-0833, 2021). A site's number counts its element's sites in the structure's order.", "The gradients are those of the magnetic state, whose order, uneven filling of the orbitals or slight distortion can give a site a gradient or an asymmetry that the structure's symmetry forbids. Where it makes a site's atoms differ, the largest is given. An NQR line leaves out the hyperfine field of that order, which would split it.", "The remaining notes are on the crystal's structure and ground state.", "A real form can lie above another if it is made at high pressure or temperature. DFT can also misrank two forms, as r²SCAN puts rutile above anatase, and hcp Co above bcc.", "r²SCAN+U+rVV10 can choose the wrong magnetic order, or give one to a crystal that really has none.", "A U can give moments to a compound with one d electron that really has none, as it does the metal SrVO₃, and VO₂, whose ions really pair."], "caution": "The crystal's structure or ground state is in some doubt; see the notes after the results.", "structure": {"origin_choice": 2, "cell": {"a": 6.233, "c": 3.955}, "sites": [["V", "2c", 0.25, 0.25, 0.1258], ["S", "2a", 0.25, 0.75, 0], ["O", "2c", 0.25, 0.25, 0.7216], ["O", "8g", 0.0626, 0.7042, 0.7832]], "relaxed_in": "r²SCAN+U+rVV10 (U = 1 eV on V)", "starting_structure": "a measured one from the Crystallography Open Database"}, "values": {"sites": {"V": {"Vzz_1e21_V_per_m2": 5.07, "asymmetry": 0.0, "Vzz_axis": "along c (towards a neighbouring O)", "isotope": "51V", "quadrupole_coupling_size_MHz": 6.38, "highest_NQR_line_MHz": 1.37}, "S": {"Vzz_1e21_V_per_m2": 2.02, "asymmetry": 0.0, "isotope": "33S", "quadrupole_coupling_size_MHz": 3.39, "highest_NQR_line_MHz": 1.69}, "O1": {"Vzz_1e21_V_per_m2": -1.14, "asymmetry": 0.0, "isotope": "17O", "quadrupole_coupling_size_MHz": 0.704, "highest_NQR_line_MHz": 0.211}, "O2": {"Vzz_1e21_V_per_m2": 14.2, "asymmetry": 0.26, "isotope": "17O", "quadrupole_coupling_size_MHz": 8.81, "highest_NQR_line_MHz": 2.61}}}, "ground_state": {"method": "r²SCAN+U+rVV10", "program": "dft", "energy_above_hull_meV_per_atom": 11, "magnetic_order": "ferromagnetic", "kind_of_order_is_decided_in_this_method": false}, "notes_on_the_results": {"notes": ["By Löwdin's projections, V's d orbitals hold 3.18 electrons, and dxy + dx²−y² − (dxz + dyz)/2 − dz² is +0.32, with z along the axis of Vzz. These counts move charge from anions to cations, so they compare only between sites with like neighbours, and to about 0.03 electron. A positive imbalance makes Vzz more positive, but uneven p orbitals, which aren't counted, often outweigh it.", "The remaining notes are on the crystal's structure and ground state.", "The crystal lies 11 meV per atom above another structure of this formula, a measured one (COD 1557985) in space group Pnma.", "The magnetic order is undecided, since the lowest states are too close to rank with confidence.", "The gap depends on the order: in r²SCAN+U+rVV10 and on the same k-points, another state, with opposed spins and no net moment, has a gap that is 0.32 eV wider.", "The electrons with a U may settle in several states, and this is the lowest that a search found in this cell."]}, "run_times": {"this_property": ["r²SCAN+U+rVV10 single point with electric field gradients (14 atoms, 384 k-points, spin-polarised): 9 s on 16 vCPUs (AMD EPYC).", "r²SCAN+U+rVV10 single point (14 atoms, 384 k-points, spin-polarised): 11 s on 16 vCPUs (AMD EPYC).", "Together these used 5.3 vCPU-minutes."]}}